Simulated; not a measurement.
{"formula": "Ca3AsCl3", "space_group": "Pm-3m", "property": "point defect", "of": {"defect": "C on As's site"}, "method": {"name": "DD-RSH-CAM supercell at one k-point, with the atoms held where r²SCAN+rVV10 left them after a search in PBEsol, and corrected for its size", "program": "VASP 6.6.1, with our DFT code for the band gap and the permittivities, and pydefect 0.10.1 for the correction", "known_error": "Four deep acceptors' levels were 0.4 to 1.2 eV deeper than measured."}, "notes": ["Each charge's spin was chosen in PBEsol, at a k-point that splits degenerate levels, so a higher one may be the true one. Only the nearest neighbours are listed, so longer bonds may be left out.", "The remaining notes are on the crystal's structure and ground state.", "The gap in r²SCAN+rVV10 is typically 20 to 30% too narrow, by our tests."], "structure": {"cell": {"a": 5.716}, "sites": [["Ca", "3c", 0, 0.5, 0.5], ["As", "1b", 0.5, 0.5, 0.5], ["Cl", "3d", 0.5, 0, 0]], "relaxed_in": "r²SCAN+rVV10", "starting_structure": "a calculated one from the Materials Project"}, "values": {"host_band_gap_eV": 3.67, "stable_charges": [1, 0, -1], "transition_levels": [{"charges": "+1/0", "above_valence_band_eV": 0.99, "below_conduction_band_eV": 2.67}, {"charges": "0/-1", "above_valence_band_eV": 1.82, "below_conduction_band_eV": 1.84}]}, "ground_state": {"method": "r²SCAN+rVV10", "program": "our DFT code", "energy_above_hull_meV_per_atom": 0, "magnetic_order": "none"}, "notes_on_the_results": {"notes": ["Charges from +1 to −1 were calculated, in a supercell of 56 atoms whose images lie 11.4 Å apart. There, at one k-point, VASP relaxed seven defect structures with PBEsol, and then, with r²SCAN+rVV10, the best at each charge that the defect held. A relaxation stops, often at its first step in the second functional, once it is predicted to gain under 4 meV more in the first or 8 meV in the second, and that gain is counted. One that runs out of steps may have up to 50 meV left. The size correction (after Kumagai and Oba) uses a static permittivity of 9.4.", "VASP then ran DD-RSH-CAM on three of the defect's structures and on the perfect cell, with the atoms held. Those are the states that were stable in r²SCAN or might become so, and the hybrid hasn't tested any other charge. The valence-band top is the perfect cell's highest level, moved by r²SCAN's step from its k-point to the true top, and the gap of 3.7 eV is DD-RSH-CAM's by our DFT code. DD-RSH-CAM's share of exact exchange falls from 100% at short range to 24% at long range, which is the inverse of the crystal's electronic permittivity, and is half way between at 0.4 Å.", "As the Fermi level rises through the gap, the defect's charge goes from +1 to 0, then −1. (+1/0) lies 0.99 eV above the valence-band top and 2.67 eV below the conduction-band bottom. (0/−1) lies 1.82 eV above the valence-band top and 1.84 eV below the conduction-band bottom.", "Counting from the valence-band top, the study from r²SCAN+rVV10's energies, in HSE06's gap of 2.7 eV, has (+1/0) at 0.28 eV; (0/−1) at 1.12 eV. That puts (+1/0) 2.45 eV and (0/−1) 1.61 eV below HSE06's conduction-band bottom.", "At a charge of −1, it has 6 Ca at 2.60 Å, where As had 6 Ca at 2.86 Å. At a charge of 0, with one unpaired electron and 81% of the atoms' spin on one C, it has 6 Ca at 2.70 to 2.73 Å, where As had 6 Ca at 2.86 Å. At a charge of +1, with two unpaired electrons and 85% of the atoms' spin on one C, it has 6 Ca at 2.82 Å, where As had 6 Ca at 2.86 Å."]}, "run_times": {"this_property": ["Our DFT code, r²SCAN DFPT permittivity and Born charges with their ground state (7 atoms, 5×5×5 k-mesh, 6×6×6 k-mesh for the field's response in a reduced basis): 2.2 min on 4 vCPUs (Intel Xeon).", "Our DFT code, RPA@r²SCAN dielectric matrix at one q-point with its ground state (7 atoms, 4 k-points, 779 empty bands, 150 eV screening cutoff): 16 s on 16 vCPUs (AMD EPYC).", "Our DFT code, DD-RSH-CAM single point (7 atoms, 54 k-points): 12 s on 16 vCPUs (AMD EPYC).", "Our DFT code, r²SCAN single point, 2 runs (7 atoms): 3 s (54 k-points) and 5 s (256 k-points) on 4 vCPUs (Intel Xeon).", "Our DFT code, r²SCAN single point with band energies, 3 runs (7 atoms): from 3 s (54 k-points, bands at 3 k-points) to 6 s (54 k-points, bands at 36 k-points) on 4 vCPUs (Intel Xeon), summing to 13 s.", "Our DFT code, HSE06 single point (7 atoms, 54 k-points): 40 s on 16 vCPUs (Intel Xeon).", "Our DFT code, r²SCAN DFPT Γ-point phonons, permittivity and Born charges with their ground state (7 atoms, 5×5×5 k-mesh, 6×6×6 k-mesh for the field's response in a reduced basis): 52 s on 16 vCPUs (Intel Xeon).", "pydefect, finite-size charge corrections, 9 runs: 2 s each on 4 vCPUs (AMD EPYC), summing to 18 s.", "Its runs, timed or not, include those on the perfect crystal, and the semilocal search for the defect's structures."]}}